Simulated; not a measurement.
{"formula": "Ru2ZrIn", "space_group": "P4/mmm", "property": "orbital make-up of the electronic states", "method": {"name": "r²SCAN, with Löwdin's projections of the states", "program": "our DFT code", "known_error": "In our tests on 61 crystals, our DFT code and VASP agreed within 0.05 eV on a centre and 1 point on a share nine times in ten, but another choice of orbitals often changes a share by 10 to 60% of itself, and typically moves a centre by 0.1 eV, or by 0.3 for an early metal's d and 0.7 for a metal's p."}, "notes": ["Our DFT code projects the states on free atoms' orbitals, made orthogonal by Löwdin's method, and our own script averages over energy, so counts and shares are approximate.", "A shell's centre is the mean energy of the middle 80% of its filled states, over all its element's atoms, and its marks are the means around their 10% and 90% points. Its count includes its share of the bonds, so a formally empty shell has one too.", "Energies are from the Fermi level, and states are counted down to −12 eV, or −17 for Zr 4d, In 5s and In 5p. A shell may have gaps between its marks, so its centre is a mean and needn't be a level. Weight in a distant band can pull a mark far out, and the centre too.", "Densities of states are of both spins, and are converged to about 5%, except beside narrow peaks and in dips. Those at the Fermi level are averaged over about 0.1 eV, so beside a steep edge they take in its tail.", "The rest of the states lies in shells that aren't named, such as most elements' outer s, or in no orbital, as between the atoms. Most metals' empty p shells aren't projected on, so their neighbours' counts and shares take in part of that weight.", "These states are calculated without spin–orbit coupling, which would split In 5p."], "structure": {"cell": {"a": 4.498, "c": 3.298}, "sites": [["Ru", "2e", 0, 0.5, 0.5], ["Zr", "1a", 0, 0, 0], ["In", "1c", 0.5, 0.5, 0]], "relaxed_in": "r²SCAN", "starting_structure": "a calculated one from the Alexandria database"}, "values": {"filled_shells": {"Ru 4d": {"electrons_per_atom": 7.5, "centre_eV": -1.93, "lower_mark_eV": -3.7, "upper_mark_eV": -0.5}, "Zr 4d": {"electrons_per_atom": 2.8, "centre_eV": -2.6, "lower_mark_eV": -4.5, "upper_mark_eV": -0.8}, "In 5s": {"electrons_per_atom": 1.0, "centre_eV": -6.55, "lower_mark_eV": -7.9, "upper_mark_eV": -3.8}, "In 5p": {"electrons_per_atom": 2.2, "centre_eV": -3.02, "lower_mark_eV": -5.4, "upper_mark_eV": -0.9}}, "states_at_the_fermi_level_per_eV_per_atom": 0.55, "mean_states_per_eV_per_atom_in_ranges_from_the_fermi_level": {"−1.5 to 0 eV": 1.18, "−0.3 to 0 eV": 0.79, "0 to 0.3 eV": 0.47, "0 to 1.5 eV": 0.25}, "shares_at_the_fermi_level_percent": {"Ru 4d": 59, "Zr 4d": 20, "In 5p": 9, "In 5s": 1, "the rest": 10}, "states_at_the_fermi_level_per_eV_per_atom_of_its_element": {"Ru 4d": 0.65, "Zr 4d": 0.45, "In 5s": 0.013, "In 5p": 0.2}}, "ground_state": {"method": "r²SCAN", "program": "our DFT code", "energy_above_hull_meV_per_atom": 17, "magnetic_order": "none"}, "notes_on_the_results": {"notes": ["Within 1.5 eV of the Fermi level the density of states, per eV and atom and averaged over about 0.1 eV, is highest (1.41) at −1.30 eV. Within 1.5 eV of the Fermi level it is lowest (0.11) at +0.85 eV."]}, "run_times": {"this_property": ["Our DFT code, r²SCAN single point with density of states (4 atoms, 704 k-points, 4,500-point k-mesh for the density of states): 39 s on 4 vCPUs (Intel Xeon)."]}}